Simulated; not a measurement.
{"formula": "LiTa3Ir4Sb4", "space_group": "I-42m", "property": "electric field gradients and quadrupole couplings", "method": {"name": "r²SCAN", "program": "dft", "known_error": "These runs use's own PAW data, which differ from the ground state's."}, "notes": ["The gradients are for atoms at rest. Vzz is the tensor's principal value of largest size. A coupling is the size of eQVzz/h, for the isotope's tabulated quadrupole moment Q (Stone, IAEA, INDC(NDS)-0833, 2021). A site's number counts its element's sites in the structure's order.", "Spin–orbit coupling is left out, which can move the gradients at and beside Ta, Ir and Sb. In our tests it moved some heavy elements' by next to nothing, and Bi's in Bi₂Se₃ by over half."], "caution": "Some of these results are doubtful; see the notes after them.", "structure": {"cell": {"a": 6.209, "c": 12.307}, "sites": [["Li", "2a", 0, 0, 0], ["Ta", "2b", 0, 0, 0.5], ["Ta", "4d", 0, 0.5, 0.25], ["Ir", "8i", 0.2335, 0.2335, 0.3684], ["Sb", "4c", 0, 0.5, 0], ["Sb", "4e", 0, 0, 0.2357]], "relaxed_in": "r²SCAN", "starting_structure": "a calculated one from the Open Quantum Materials Database"}, "values": {"sites": {"Li": {"Vzz_1e21_V_per_m2": 0.019, "asymmetry": 0.0, "isotope": "7Li", "quadrupole_coupling_size_MHz": 0.018, "highest_NQR_line_MHz": 0.009}, "Ta1": {"Vzz_1e21_V_per_m2": -7.2, "asymmetry": 0.0, "isotope": "181Ta", "quadrupole_coupling_size_MHz": 552, "highest_NQR_line_MHz": 118}, "Ta2": {"Vzz_1e21_V_per_m2": 2.81, "asymmetry": 0.0, "isotope": "181Ta", "quadrupole_coupling_size_MHz": 215, "highest_NQR_line_MHz": 46.1}, "Ir": {"Vzz_1e21_V_per_m2": -3.45, "asymmetry": 0.84, "Vzz_axis": "towards a neighbouring Sb", "isotope": "191Ir", "quadrupole_coupling_size_MHz": 68.1, "highest_NQR_line_MHz": 37.8}, "Sb1": {"Vzz_1e21_V_per_m2": 0.52, "asymmetry": 0.4, "isotope": "121Sb", "quadrupole_coupling_size_MHz": 6.79, "highest_NQR_line_MHz": 1.98}, "Sb2": {"Vzz_1e21_V_per_m2": -5.93, "asymmetry": 0.68, "isotope": "121Sb", "quadrupole_coupling_size_MHz": 77.8, "highest_NQR_line_MHz": 21.7}}}, "ground_state": {"method": "r²SCAN", "program": "dft", "energy_above_hull_meV_per_atom": 0, "magnetic_order": "none"}, "notes_on_the_results": {"notes": ["By Löwdin's projections in the DFT code, Ir's d orbitals hold 8.13 electrons, and dxy + dx²−y² − (dxz + dyz)/2 − dz² is −0.01, with z along the axis of Vzz. These counts move charge from anions to cations, so they compare only between sites with like neighbours, and to about 0.03 electron. A positive imbalance makes Vzz more positive, but uneven p orbitals, which aren't counted, often outweigh it.", "The gradient at Ir is less sure than the known error says.", "Where the asymmetry is near 1, Vzz's sign and axis say little.", "The remaining notes are on the crystal's structure and ground state.", "Without spin–orbit coupling, a narrow gap in r²SCAN of a compound of Sb, Te, Hg or Tl can be too wide as well as too narrow."]}, "run_times": {"this_property": ["r²SCAN single point with electric field gradients (12 atoms, 144 k-points): 46 s on 4 vCPUs (Intel Xeon).", "r²SCAN single point (12 atoms, 144 k-points): 34 s on 4 vCPUs (Intel Xeon).", "Together these used 5.3 vCPU-minutes."]}}